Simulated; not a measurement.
{"material": "amorphous SiO₂/largely crystalline HfO₂ with an oxide layer of 75% La and 25% Tl", "family": "dipole layers between amorphous silica and largely crystalline hafnia", "design": {"dopant": "Tl", "codopant": "La", "share": 75}, "added_cations_1e14_per_cm2": {"La": 5.44, "Tl": 1.81}, "method": "Learned potentials made this structure. NEP89 quenched the two films, and PET-MAD relaxed them, and then, with every mass set to 25 u, melted the middle of the stack at 5000 K, held it at 3200 K for 4.5 ps, cooled it to 1400 K in 9 ps and then to 100 K, and relaxed it. r²SCAN at 500 eV (PAW, Γ point, dipole correction) then relaxed it for up to 12 steps, towards 0.12 eV/Å. Atoms tagged 0 stayed where the potentials put them, and those tagged 2 moved as one body. The undoped stacks' and crystalline oxides' values were calculated beforehand in the DFT code, with the same PAW files. A threshold shift is the vacuum step of a blank, which is the same stack with a layer of HfO₂, less this stack's.", "check_against_measurements": "This method missed its check: for six elements, differences between mean shifts were 0.32 V off, where 0.25 was allowed and predicting no change gives 0.44. That supports a large change's direction, and not its size. The other quantities are unchecked. No measured shift was compared for Tl.", "limits": "There is no silicon channel, gate metal or fixed charge, and the layer was put at the interface by hand. The potentials have no explicit long-range electrostatics. PET-MAD's energies favour large dipoles more than r²SCAN's do, so it probably exaggerates differences between layers. The slab's free faces can set its gap. The melt's height is fixed by an assumed volume for each oxide, which the added thickness mostly repeats.", "note": "This is one small glass. Its step scatters from glass to glass by 0.6 to 1.2 V, depending on the layer, so only the mean of many is a prediction. A state's shares are as the DFT code divides it among the atoms, and another division would give other shares.", "zero_of_the_shifts": "The blank only adds HfO₂ to HfO₂, which should shift nothing, yet its vacuum step lies 0.26 ± 0.05 V from that of the stack with no layer, for an unknown cause. So the zero of these shifts is unsure by about that much, and those from the blank were mostly more negative than the measured ones.", "threshold_shift_of_all_cells_V": {"mean": -0.825, "standard_error": 0.069, "cells": 127, "mean_from_the_stack_with_no_layer": -0.556}, "r2SCAN": {"vacuum_step_hafnia_less_silica_eV": -0.316, "slab_gap_eV": 3.882, "highest_filled_state_shares": {"Si": 0.0, "O": 0.7, "Hf": 0.03, "La": 0.02, "Tl": 0.25}, "lowest_empty_state_shares": {"Si": 0.16, "O": 0.58, "Hf": 0.03, "La": 0.14, "Tl": 0.09}, "threshold_shift_V": -1.55, "largest_force_left_eV_per_angstrom": 0.112, "dopants": {"La": {"effective_coordination_number": 5.2, "oxygen_bond_angstrom": 2.392, "share_of_its_oxygens_on_Si": 0.54, "share_of_its_oxygens_on_Hf": 0.5}, "Tl": {"effective_coordination_number": 4.42, "oxygen_bond_angstrom": 2.707, "share_of_its_oxygens_on_Si": 0.8, "share_of_its_oxygens_on_Hf": 0.3}}, "Si_O_Si_bridges": 41, "oxygens_on_one_Si": 14, "O_O_bonds": 0}, "structure_from_the_learned_potentials": {"cell_angstrom": [10.5, 10.5, 30.0], "elements": "Si O O O O Si O Si O O O O O O O O Si O O O O Si Si O Si Si Si Si O O O O O O O O O Si O O O Si Si O O O Si O Si Si Si Si O O Si O O O O O O O Si Si O O Si Si O Si O O O O O O O Hf O O O O O O Hf Hf Hf Hf Hf Hf Hf O O Hf Hf Hf Hf Hf Hf Hf Hf Hf Hf O O O O O Hf O O O Hf O O Hf O O O O O O O O O O O O O Hf O O Hf O O O O O Hf O O O O O O O La O O O O Tl La O O O O La La Tl La La", "tags": "000001100110010111111111100010001000000110111110011101001001010011111110221112121112121112222121111112212212211121221112221222122211222211122112111111111111111111", "positions_angstrom": [[9.438, 1.567, 7.601], [3.667, 6.087, 7.76], [10.252, 8.343, 5.98], [7.912, 2.169, 7.754], [0.241, 3.894, 8.882], [0.581, 8.724, 11.647], [7.16, 5.814, 11.829], [0.986, 3.529, 7.509], [6.335, 0.138, 7.515], [6.092, 4.001, 10.37], [4.922, 2.21, 11.794], [3.45, 8.221, 9.284], [4.907, 9.695, 5.624], [1.136, 1.723, 11.436], [9.073, 8.654, 8.48], [9.419, 5.332, 13.166], [0.291, 6.021, 12.68], [7.476, 1.621, 11.26], [0.606, 5.448, 11.143], [5.599, 1.385, 14.248], [2.053, 9.066, 12.068], [5.84, 5.51, 10.896], [9.953, 0.557, 14.884], [10.23, 10.066, 16.253], [10.051, 4.92, 9.975], [6.342, 1.71, 7.871], [2.511, 9.424, 8.694], [1.383, 8.343, 6.184], [9.832, 2.047, 15.47], [2.467, 2.821, 7.631], [5.47, 8.047, 7.564], [5.261, 2.635, 7.054], [8.553, 1.184, 17.709], [9.355, 0.16, 6.82], [1.267, 4.969, 6.835], [10.402, 2.577, 6.745], [9.43, 6.233, 9.221], [3.481, 10.419, 6.035], [10.253, 1.352, 8.995], [1.829, 10.426, 9.724], [5.525, 6.547, 9.658], [2.72, 5.62, 6.514], [1.656, 1.519, 13.016], [7.443, 3.676, 13.288], [5.74, 1.728, 9.356], [5.308, 10.118, 12.3], [2.18, 4.309, 14.403], [7.583, 8.795, 6.235], [6.082, 9.27, 6.7], [6.175, 2.395, 10.76], [4.767, 1.037, 12.948], [9.344, 7.762, 9.763], [2.229, 6.995, 5.75], [10.215, 10.154, 11.288], [9.071, 9.065, 6.891], [2.196, 9.582, 5.465], [1.551, 5.634, 13.596], [1.453, 8.596, 7.79], [3.56, 4.339, 5.847], [8.302, 8.19, 10.887], [3.37, 10.364, 7.676], [0.411, 8.003, 10.213], [4.518, 7.212, 8.573], [3.714, 2.834, 6.534], [0.153, 10.183, 18.65], [8.937, 4.125, 10.867], [9.282, 10.237, 17.686], [8.247, 4.614, 12.288], [1.576, 3.026, 13.558], [0.535, 0.717, 10.299], [3.15, 0.943, 13.129], [3.457, 1.497, 5.604], [0.332, 9.817, 22.508], [3.836, 2.043, 22.716], [5.324, 4.838, 19.871], [1.632, 4.24, 15.912], [0.455, 4.251, 18.331], [7.335, 0.571, 24.097], [4.589, 6.082, 17.19], [7.331, 9.817, 22.51], [5.305, 9.8, 16.515], [6.626, 7.114, 15.641], [0.374, 1.98, 19.778], [5.583, 6.978, 24.528], [7.374, 8.952, 19.997], [3.834, 0.569, 24.096], [1.853, 9.243, 17.399], [10.378, 0.298, 20.581], [4.888, 7.881, 16.126], [2.083, 8.408, 22.993], [9.084, 3.161, 23.012], [9.082, 4.535, 24.482], [2.085, 1.721, 24.532], [4.57, 0.558, 17.793], [5.584, 8.408, 22.992], [0.434, 7.292, 20.214], [3.964, 3.216, 20.223], [5.514, 4.381, 17.842], [7.227, 1.9, 19.456], [0.291, 4.073, 20.294], [3.852, 9.689, 20.436], [7.333, 5.827, 24.107], [3.833, 5.828, 24.107], [3.757, 4.344, 14.334], [9.083, 6.977, 24.528], [5.582, 9.782, 24.46], [3.531, 9.172, 18.53], [2.081, 4.535, 24.481], [5.584, 3.16, 23.013], [7.433, 3.939, 18.76], [2.616, 0.64, 17.042], [5.823, 2.544, 20.824], [0.333, 5.827, 24.106], [7.235, 6.986, 19.644], [3.831, 4.568, 22.528], [0.334, 0.571, 24.096], [5.489, 8.624, 20.891], [9.315, 8.617, 20.837], [6.493, 4.192, 16.08], [0.332, 4.569, 22.526], [5.583, 4.536, 24.481], [7.334, 4.57, 22.526], [9.508, 5.818, 20.313], [0.334, 2.046, 22.717], [9.086, 9.78, 24.461], [2.082, 6.977, 24.526], [0.846, 7.684, 18.316], [3.834, 7.291, 22.711], [0.332, 7.291, 22.709], [9.084, 8.406, 22.993], [1.976, 8.79, 20.835], [8.47, 0.508, 20.344], [2.085, 3.16, 23.012], [9.084, 1.72, 24.534], [7.333, 7.29, 22.71], [7.335, 2.045, 22.718], [2.685, 7.933, 16.279], [8.866, 3.357, 20.872], [7.51, 5.143, 20.372], [5.586, 1.72, 24.535], [2.084, 9.782, 24.461], [2.13, 3.303, 20.969], [5.816, 2.177, 17.791], [3.829, 9.816, 22.508], [4.485, 7.547, 14.219], [4.588, 5.741, 11.871], [7.718, 10.054, 12.135], [0.722, 0.489, 13.865], [1.645, 5.785, 20.119], [8.315, 9.039, 18.106], [3.602, 3.625, 18.292], [8.574, 6.629, 16.898], [5.757, 5.372, 14.216], [3.697, 1.095, 19.787], [6.118, 0.04, 19.25], [0.007, 7.639, 12.731], [8.569, 0.12, 14.213], [2.237, 5.765, 17.664], [0.862, 2.356, 17.305], [2.975, 3.856, 10.818], [7.327, 2.186, 15.472], [4.026, 8.13, 12.192]]}, "structure_after_r2SCAN": {"cell_angstrom": [10.5, 10.5, 30.0], "elements": "Si O O O O Si O Si O O O O O O O O Si O O O O Si Si O Si Si Si Si O O O O O O O O O Si O O O Si Si O O O Si O Si Si Si Si O O Si O O O O O O O Si Si O O Si Si O Si O O O O O O O Hf O O O O O O Hf Hf Hf Hf Hf Hf Hf O O Hf Hf Hf Hf Hf Hf Hf Hf Hf Hf O O O O O Hf O O O Hf O O Hf O O O O O O O O O O O O O Hf O O Hf O O O O O Hf O O O O O O O La O O O O Tl La O O O O La La Tl La La", "tags": "000001100110010111111111100010001000000110111110011101001001010011111110221112121112121112222121111112212212211121221112221222122211222211122112111111111111111111", "positions_angstrom": [[9.438, 1.567, 7.601], [3.667, 6.087, 7.76], [10.252, 8.343, 5.98], [7.912, 2.169, 7.754], [0.241, 3.894, 8.882], [0.556, 8.756, 11.64], [7.193, 5.85, 11.803], [0.986, 3.529, 7.509], [6.335, 0.138, 7.515], [6.088, 4.041, 10.355], [4.903, 2.26, 11.76], [3.45, 8.221, 9.284], [4.907, 9.695, 5.624], [1.143, 1.756, 11.412], [9.073, 8.654, 8.48], [9.44, 5.36, 13.157], [0.304, 6.055, 12.662], [7.476, 1.687, 11.246], [0.612, 5.477, 11.127], [5.611, 1.427, 14.195], [2.019, 9.134, 12.048], [5.865, 5.55, 10.891], [9.921, 0.703, 14.833], [10.169, 10.244, 16.219], [10.055, 4.924, 9.976], [6.342, 1.71, 7.871], [2.511, 9.424, 8.694], [1.383, 8.343, 6.184], [9.786, 2.206, 15.375], [2.467, 2.821, 7.631], [5.47, 8.047, 7.564], [5.261, 2.635, 7.054], [8.504, 1.391, 17.645], [9.355, 0.16, 6.82], [1.267, 4.969, 6.835], [10.402, 2.577, 6.745], [9.43, 6.233, 9.221], [3.481, 10.419, 6.035], [10.253, 1.352, 8.995], [1.83, 10.441, 9.705], [5.542, 6.557, 9.633], [2.72, 5.62, 6.514], [1.666, 1.582, 12.992], [7.426, 3.748, 13.297], [5.739, 1.745, 9.35], [5.296, 10.173, 12.238], [2.216, 4.382, 14.374], [7.583, 8.795, 6.235], [6.082, 9.27, 6.7], [6.168, 2.438, 10.745], [4.759, 1.084, 12.911], [9.339, 7.763, 9.766], [2.229, 6.995, 5.75], [10.202, 10.184, 11.274], [9.071, 9.065, 6.891], [2.196, 9.582, 5.465], [1.59, 5.697, 13.548], [1.453, 8.596, 7.79], [3.56, 4.339, 5.847], [8.303, 8.208, 10.885], [3.37, 10.364, 7.676], [0.402, 8.026, 10.209], [4.518, 7.212, 8.573], [3.714, 2.834, 6.534], [0.09, 10.408, 18.606], [8.948, 4.136, 10.878], [9.228, 10.44, 17.643], [8.258, 4.647, 12.291], [1.626, 3.103, 13.504], [0.543, 0.734, 10.296], [3.148, 0.977, 13.112], [3.457, 1.497, 5.604], [0.292, 10.062, 22.478], [3.796, 2.288, 22.686], [5.29, 5.06, 19.822], [1.628, 4.354, 15.868], [0.396, 4.462, 18.293], [7.295, 0.816, 24.067], [4.534, 6.254, 17.116], [7.291, 10.061, 22.48], [5.214, 9.993, 16.491], [6.587, 7.332, 15.647], [0.309, 2.195, 19.754], [5.543, 7.222, 24.498], [7.326, 9.151, 19.955], [3.794, 0.814, 24.066], [1.799, 9.438, 17.371], [10.318, 0.507, 20.546], [4.827, 8.07, 16.102], [2.043, 8.653, 22.963], [9.044, 3.406, 22.982], [9.042, 4.78, 24.452], [2.045, 1.966, 24.502], [4.496, 0.765, 17.758], [5.544, 8.652, 22.962], [0.397, 7.496, 20.204], [3.914, 3.44, 20.202], [5.464, 4.571, 17.807], [7.158, 2.099, 19.409], [0.246, 4.288, 20.256], [3.828, 9.913, 20.405], [7.293, 6.072, 24.077], [3.793, 6.073, 24.076], [3.794, 4.414, 14.316], [9.043, 7.221, 24.498], [5.542, 10.027, 24.43], [3.465, 9.385, 18.512], [2.041, 4.78, 24.451], [5.545, 3.404, 22.983], [7.383, 4.136, 18.722], [2.537, 0.85, 17.032], [5.792, 2.776, 20.776], [0.293, 6.072, 24.076], [7.205, 7.194, 19.582], [3.792, 4.812, 22.497], [0.294, 0.816, 24.066], [5.456, 8.84, 20.866], [9.273, 8.849, 20.8], [6.495, 4.374, 16.062], [0.292, 4.814, 22.496], [5.543, 4.78, 24.451], [7.294, 4.814, 22.496], [9.468, 6.037, 20.283], [0.294, 2.29, 22.687], [9.046, 10.025, 24.431], [2.042, 7.222, 24.496], [0.805, 7.896, 18.308], [3.794, 7.536, 22.681], [0.292, 7.535, 22.679], [9.044, 8.651, 22.963], [1.938, 9.008, 20.814], [8.415, 0.725, 20.284], [2.045, 3.404, 22.982], [9.044, 1.964, 24.504], [7.293, 7.535, 22.68], [7.296, 2.29, 22.688], [2.63, 8.135, 16.25], [8.815, 3.592, 20.841], [7.462, 5.341, 20.337], [5.546, 1.965, 24.505], [2.045, 10.027, 24.431], [2.08, 3.521, 20.939], [5.758, 2.373, 17.729], [3.789, 10.061, 22.478], [4.451, 7.661, 14.197], [4.62, 5.818, 11.862], [7.715, 10.114, 12.118], [0.708, 0.588, 13.847], [1.611, 5.994, 20.082], [8.241, 9.26, 18.06], [3.548, 3.838, 18.279], [8.522, 6.831, 16.914], [5.763, 5.543, 14.237], [3.65, 1.32, 19.765], [6.038, 0.242, 19.217], [-0.001, 7.666, 12.721], [8.551, 0.233, 14.163], [2.169, 5.951, 17.627], [0.774, 2.531, 17.279], [2.986, 3.942, 10.881], [7.276, 2.323, 15.45], [3.986, 8.198, 12.166]]}, "run_times": ["melt and quench of 2 cells with the learned potential PET-MAD, 64 runs (162 atoms): 4,202 to 8,250 s each on 4 vCPUs (AMD EPYC).", "r²SCAN relaxation, 127 runs (162 atoms): 141 to 1,299 s each on 16 vCPUs (AMD EPYC, Intel Xeon).", "HSE06 single point, 4 runs (162 atoms): 503 to 770 s each on 16 vCPUs (AMD EPYC, Intel Xeon)."]}